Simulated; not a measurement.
{"formula": "BaAg6Te4", "space_group": "Cm", "property": "orbital make-up of the electronic states", "method": {"name": "r²SCAN+rVV10, with Löwdin's projections of the states", "program": "our DFT code", "known_error": "In our tests on 61 crystals, our DFT code and VASP agreed within 0.05 eV on a centre and 1 point on a share nine times in ten, but another choice of orbitals often changes a share by 10 to 60% of itself, and typically moves a centre by 0.1 eV, or by 0.3 for an early metal's d and 0.7 for a metal's p."}, "notes": ["Our DFT code projects the states on free atoms' orbitals, made orthogonal by Löwdin's method, and our own script averages over energy, so counts and shares are approximate.", "A shell's centre is the mean energy of the middle 80% of its filled states, over all its element's atoms, and its marks are the means around their 10% and 90% points. Its count includes its share of the bonds, so a formally empty shell has one too.", "Energies are from the valence-band top, and states are counted down to −12 eV, or −17 for Ba 5p, Te 5s and Te 5p. A shell may have gaps between its marks, so its centre is a mean and needn't be a level. Weight in a distant band can pull a mark far out, and the centre too.", "The shares of the highest filled and the lowest empty state are means over any states that are degenerate with them. Those within 0.3 eV can differ, since a flatter band nearby can outweigh that state.", "The empty d shell of Ba is projected on for the shares, and not for the counts.", "The d shell of Ba is wide enough to take in part of the neighbours' states, so its weight in the filled states can be too high.", "These states are calculated without spin–orbit coupling, which would split Ba 5p and Te 5p.", "The remaining notes are on the crystal's structure and ground state.", "r²SCAN+rVV10 puts Cu's and Ag's filled d levels too high, so such a compound's gap is typically 0.6 to 1.1 eV too narrow, and can close."], "caution": "Some of these results are doubtful; see the notes after them.", "values": {"filled_shells": {"Ag 4d": {"electrons_per_atom": 9.9, "centre_eV": -4.42, "lower_mark_eV": -5.4, "upper_mark_eV": -3.1}, "Ba 5p": {"electrons_per_atom": 6.0, "centre_eV": -13.8, "lower_mark_eV": -13.9, "upper_mark_eV": -13.2}, "Te 5s": {"electrons_per_atom": 1.8, "centre_eV": -11.41, "lower_mark_eV": -11.9, "upper_mark_eV": -7.8}, "Te 5p": {"electrons_per_atom": 4.9, "centre_eV": -2.76, "lower_mark_eV": -5.5, "upper_mark_eV": -0.7}}, "shares_within_0.3_eV_of_the_valence_band_top_percent": {"Te 5p": 71, "Ag 4d": 19, "Ba 5d": 4, "Te 5s": 1, "the rest": 6}, "shares_within_0.3_eV_of_the_conduction_band_bottom_percent": {"Te 5p": 25, "Te 5s": 20, "Ag 4d": 5, "Ba 5d": 4, "the rest": 46}, "shares_of_the_highest_filled_state_percent": {"Te 5p": 74, "Ag 4d": 19, "Ba 5d": 3, "Te 5s": 1, "the rest": 3}, "shares_of_the_lowest_empty_state_percent": {"Te 5s": 26, "Te 5p": 15, "Ag 4d": 5, "Ba 5d": 4, "the rest": 50}}, "structure": {"cell": {"a": 10.076, "b": 10.089, "c": 7.342, "beta": 127.37}, "sites": [["Ag", "2a", 0, 0, 0], ["Ag", "2a", 0.3083, 0, 0.6148], ["Ag", "4b", 0.0931, 0.25, 0.9002], ["Ag", "4b", 0.4282, 0.1433, 0.4034], ["Ba", "2a", 0.8618, 0, 0.3947], ["Te", "2a", 0.2475, 0, 0.9349], ["Te", "2a", 0.668, 0, 0.8151], ["Te", "4b", 0.1238, 0.2245, 0.317]], "relaxed_in": "r²SCAN+rVV10", "starting_structure": "a calculated one from the Alexandria database"}, "ground_state": {"method": "r²SCAN+rVV10", "program": "our DFT code", "energy_above_hull_meV_per_atom": 79, "magnetic_order": "none"}, "notes_on_the_results": {"notes": ["The highest energy at which Ba 5p holds most of the states is −13.69 eV, and the next band begins 1.55 eV above that.", "The rest of the states lies in shells that aren't named, such as most elements' outer s, or in no orbital, as between the atoms. At the conduction-band bottom it is so large that the named shells are a poor description. Most metals' empty p shells aren't projected on, so their neighbours' counts and shares take in part of that weight."]}, "run_times": {"this_property": ["Our DFT code, r²SCAN+rVV10 single point with density of states, 2 runs (11 atoms, 5×5×5 k-mesh, 810-point k-mesh for the density of states): 72 to 96 s each on 16 vCPUs (AMD EPYC).", "Of these, the runs added for the analysis of the shells (methods run: r²SCAN+rVV10) used 19 vCPU-minutes.", "Of these, the runs added for the analysis of the band edges (methods run: r²SCAN+rVV10) used 26 vCPU-minutes.", "A calculation may also rest on runs that weren't added for it."]}}